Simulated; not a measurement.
{"formula": "La5O4(TeO3)2I3", "space_group": "C2/m", "property": "relaxed structure and formation energy", "method": {"name": "r²SCAN", "program": "dft", "known_error": "On oxides and halides in our tests, it missed measured formation enthalpies by 0.07 eV per atom and volumes by 1% on average. Its competing phases and elements may have used any of our builds. Put on one zero, their energies agreed within 0.13 meV per atom in nine of ten, but about one magnetic run in fifty ended in another state."}, "notes": ["A learned potential took the relaxation's first steps, and DFT finished it. No distortion of lower symmetry was looked for, except any that an order of spins or orbitals brings, so the crystal may be unstable against one.", "The values with spin–orbit coupling rest on a further run, with no atom moved. All the others leave it out.", "The hull is built from a list of measured and predicted phases of these elements, in the same method. Most of those were relaxed by a learned potential and then loosely by DFT, which in a few left the potential's cell as it was.", "A label such as La1 counts that element's sites, in the structure's order.", "Our list of phases has no other structure of this formula, so none was compared.", "The gap in r²SCAN is typically 20 to 30% too narrow, by our tests.", "With spin–orbit coupling a gap in r²SCAN is usually too narrow, so it needn't be nearer the real one than the gap without."], "values": {"formation_energy_eV_per_atom": -2.735, "energy_above_hull_meV_per_atom": 0, "cohesive_energy_eV_per_atom": 5.55, "band_gap_eV": 3.09, "gap_is_direct": false, "least_direct_gap_eV": 3.24, "density_g_per_cm3": 5.86, "volume_Å3_per_atom": 21.1, "magnetic_order": "none", "formation_energy_with_spin_orbit_eV_per_atom": -2.726, "band_gap_with_spin_orbit_eV": 2.82, "least_direct_gap_with_spin_orbit_eV": 3.01, "dimensions_of_bonding": 3, "is_polar": false, "nearest_neighbours_Å": {"Te–O": 1.85, "La–O": 2.34, "La–I": 3.44}, "neighbours": {"La1": "8 O (4 at 2.48 and 4 at 2.62 Å) [LaO₈ cube]", "La2": "8 O (4 at 2.36 to 2.46, 2 at 2.80 and 2 at 3.27 Å) and 1 I at 3.44 Å [1 more O at 3.76 Å]", "La3": "5 O (1 at 2.34, 2 at 2.37 and 2 at 2.51 Å) and 3 I (2 at 3.47 and 1 at 3.58 Å) [LaO₅I₃ square antiprism]", "Te": "3 O (1 at 1.85 and 2 at 1.90 Å) and 1 I at 3.51 Å [TeO₃ trigonal pyramid]", "I1": "2 La at 3.58 Å (180° apart)", "I2": "3 La (1 at 3.44 and 2 at 3.47 Å) and 1 Te at 3.51 Å", "O1": "1 Te at 1.85 Å and 3 La (1 at 2.34 and 2 at 3.27 Å)", "O2": "1 Te at 1.90 Å and 3 La (1 at 2.51, 1 at 2.62 and 1 at 2.80 Å)", "O3": "4 La at 2.36 to 2.48 Å"}, "shortest_distances_of_other_pairs_Å": {"La–Te": 3.52, "La–La": 3.75}, "lowest_mixture_of_other_formulas": [{"formula": "La2TeO6", "space_group": "P2_12_12_1", "share_of_atoms": 0.45, "formation_energy_eV_per_atom": -2.741, "structure_is_from": "the Materials Project"}, {"formula": "LaOI", "space_group": "P4/nmm", "share_of_atoms": 0.375, "formation_energy_eV_per_atom": -3.075, "structure_is_from": "the Materials Project"}, {"formula": "La(TeO3)I", "space_group": "P2_1/c", "share_of_atoms": 0.15, "formation_energy_eV_per_atom": -2.167, "structure_is_by_analogy": true}, {"formula": "Te", "share_of_atoms": 0.025}], "energy_above_that_mixture_meV_per_atom": -23}, "structure": {"cell": {"a": 13.186, "b": 5.794, "c": 11.078, "beta": 94.23}, "sites": [["La", "2a", 0, 0, 0], ["La", "4i", 0.2966, 0, 0.097], ["La", "4i", 0.3853, 0, 0.783], ["Te", "4i", 0.0739, 0, 0.7008], ["I", "2d", 0, 0.5, 0.5], ["I", "4i", 0.1899, 0, 0.3715], ["O", "4i", 0.2071, 0, 0.7672], ["O", "8j", 0.0373, 0.2389, 0.8075], ["O", "8j", 0.1485, 0.2525, 0.0542]], "relaxed_in": "r²SCAN", "before_relaxation": {"source": "a guess, made by putting other elements into another crystal's structure, and relaxing or resizing it with learned potentials", "space_group": "C2/m", "cell": {"a": 13.182, "b": 5.778, "c": 11.131, "beta": 92.62}, "sites": [["La", "2a", 0, 0, 0], ["La", "4i", 0.294, 0, 0.0965], ["La", "4i", 0.3897, 0, 0.785], ["Te", "4i", 0.0822, 0, 0.7029], ["I", "2d", 0, 0.5, 0.5], ["I", "4i", 0.1869, 0, 0.3701], ["O", "4i", 0.2121, 0, 0.7767], ["O", "8j", 0.0401, 0.2397, 0.8078], ["O", "8j", 0.1472, 0.2524, 0.0528]]}}, "notes_on_the_results": {"notes": ["Through its 8 O, La1 shares edges with 10 La and 2 Te. Through its 1 I and 8 O, La2 shares faces with 2 La, edges with 7 La and 2 Te, and corners with 2 La and 1 Te. Through its 3 I and 5 O, La3 shares faces with 2 La, edges with 4 La and 2 Te, and corners with 3 La and 1 Te. Through its 1 I and 3 O, Te shares edges with 5 La, and corners with 2 La.", "The formation energy is relative to double hcp La, trigonal Te, solid I₂ and O₂ molecules.", "No moments survive from a start with parallel spins.", "The band gap is indirect, from the zone-boundary point k = (0, 0, 0.5) to the zone-boundary point k = (1, 0, 0). The least direct gap lies at Γ. Here k is in the reciprocal axes of the conventional cell."]}, "run_times": {"relaxation_and_ground_state": ["The learned potential PET-MAD, first guess at the structure, which DFT may not use (20 atoms): 9 s on 4 vCPUs (AMD EPYC).", "r²SCAN single point, 2 runs (20 atoms): 17 s (16 k-points) and 66 s (24 k-points, spin-polarised) on 4 vCPUs (Intel Xeon).", "r²SCAN single point (20 atoms, 108 k-points): 23 s on 16 vCPUs (Intel Xeon).", "r²SCAN relaxation (20 atoms, 24 k-points, 6 steps): 21 s on 16 vCPUs (Intel Xeon).", "r²SCAN single point with band energies (20 atoms, 24 k-points, bands at 43 k-points): 18 s on 16 vCPUs (Intel Xeon).", "r²SCAN single point with band energies (20 atoms, 24 k-points, bands at 16 k-points): 38 s on 4 vCPUs (Intel Xeon).", "r²SCAN+SOC single point with band energies, 2 runs (20 atoms, 16 k-points): 22 s (bands at 10 k-points) and 35 s (with a search for the band edges over many further k-points) on 16 vCPUs (Intel Xeon).", "Together these used 40 vCPU-minutes."]}}